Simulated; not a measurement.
{"formula": "LaMg2", "space_group": "Fd-3m", "property": "optical response and colour of a metal", "method": {"name": "r²SCAN", "program": "dft", "known_error": "In our tests on 21 metals, its reflectance near 633 nm missed the measured one by 4 percentage points in the median, but by 19 to 28 in copper, TiN and AuAl₂, and in an earlier test by 38 in VN."}, "notes": ["The spectrum is that of independent particles, without local fields or spin–orbit coupling. The free electrons' damping isn't calculated, but taken as 0.1 eV. The transitions between bands are smeared by 0.1 eV, and their lifetimes, which would smooth peaks and dips, are left out.", "A reflectance is a flat surface's at normal incidence, and the colour is that of its mirror reflection in daylight. They and ε are means over polarisations. The film is free-standing and has that mean ε, and the sunlight is AM1.5G. The sphere is far smaller than the wavelength, and a value for a range is a mean over photon energy. The dip is the lowest clear local minimum from 390 to 750 nm, and its place is only rough.", "r²SCAN misplaces the f levels of La, so the transitions from or to them are unreliable.", "The lowest plasmon is taken as the first energy at which ε₁ rises through zero with an ε₂ under 2, or under 5 if that zero is sharp. The strongest peak of energy loss can lie far higher."], "structure": {"origin_choice": 2, "cell": {"a": 8.791}, "sites": [["La", "8a", 0.125, 0.125, 0.125], ["Mg", "16d", 0.5, 0.5, 0.5]], "relaxed_in": "r²SCAN", "starting_structure": "a measured one from the Crystallography Open Database"}, "values": {"unscreened_plasma_energy_of_free_electrons_eV": 3.41, "lowest_plasmon_eV": 4.43, "interband_onset_eV": null, "width_of_clear_window_above_plasmon_eV": 0.0, "reflectance_percent": {"450 nm": 56, "550 nm": 69, "633 nm": 70, "650 nm": 69}, "permittivity_at_633_nm": {"ε1": -14, "ε2": 18}, "dip_in_reflectance": {"wavelength_nm": 720, "reflectance_percent": 66}, "interband_ε2": {"0.5 eV": 83, "0.75 eV": 72, "1 eV": 47, "1.25 eV": 30, "1.5 eV": 25, "2 eV": 16, "3 eV": 8.0, "5 eV": 9.3}, "plasmonic_quality_−ε1/ε2_at_633_nm": 0.79, "colour_CIELAB": {"L*": 86, "a*": -2, "b*": 10, "C*": 10}, "sunlight_absorbed_by_an_opaque_piece_percent": 32, "daylight_through_a_10_nm_film_percent": 31, "absorption_of_a_small_sphere_in_water_um2_per_um3": {"400 to 700 nm": 24, "700 to 1350 nm": 4.5}, "mean_interband_ε2_from_800_to_2500_nm": 50}, "ground_state": {"method": "r²SCAN", "program": "dft", "energy_above_hull_meV_per_atom": 0, "magnetic_order": "none"}, "notes_on_the_results": {"notes": ["The mean ε₁ first rises through zero at 0.40 eV, but with an ε₂ of 88 that is too damped to count as a plasmon. The lowest zero that is sharp, or has little loss, is the plasmon at 4.43 eV.", "Up to 8 eV, the mean ε₂ of the transitions between bands has local peaks of 86 at 0.6 eV and 9.4 at 5.0 eV. It is already over 1 at 0.3 eV, the lowest energy that is looked at, so no onset is given. It is over 1 at the plasmon, so no clear window, in which it would stay under 1, opens there.", "Between 0.5 and 5 eV, a small sphere of it in water absorbs with its most prominent peak at 4.24 eV, where its cross-section for each volume is 102 μm² per μm³ and ε is −2.3 + 4.1i. The sphere's plasmon needs ε₁ near −3.5 and a small ε₂."]}, "run_times": {"this_property": ["r²SCAN single point with independent-particle optics (6 atoms, 7×7×7 k-mesh, 71 empty bands): 40 s on 4 vCPUs (AMD EPYC)."]}}